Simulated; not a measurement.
{"formula": "Hf2Ni9Sn", "space_group": "P4/mmm", "property": "relaxed structure and formation energy", "method": {"name": "r²SCAN", "program": "dft", "known_error": "On alloys and other crystals with few anions or none in our tests, it missed measured formation enthalpies by 0.05 eV per atom and volumes by 1.5% on average. Its competing phases and elements may have used any of our builds. Put on one zero, their energies agreed within 0.13 meV per atom in nine of ten, but about one magnetic run in fifty ended in another state."}, "notes": ["A learned potential took the relaxation's first steps, and DFT finished it. No distortion of lower symmetry was looked for, except any that an order of spins or orbitals brings, so the crystal may be unstable against one.", "The values with spin–orbit coupling rest on a further run, with no atom moved. All the others leave it out.", "The hull is built from a list of measured and predicted phases of these elements, in the same method. Most of those were relaxed by a learned potential and then loosely by DFT, which in a few left the potential's cell as it was.", "In our tests the cohesive energies of 22 transition metals missed by 0.4 eV per atom on average, and a compound carries its elements' errors in proportion.", "The states at the Fermi level are averaged over about 0.1 eV.", "A label such as Ni1 counts that element's sites, in the structure's order.", "The formation energy is relative to hcp Hf, ferromagnetic fcc Ni and grey Sn.", "Our list of phases has no other structure of this formula, so none was compared.", "r²SCAN puts grey tin, the reference for Sn, about 0.1 eV per atom too far below white tin, the metal (against the real difference in Mehl et al., arXiv:2010.07168). So a metal's formation energy can be about 0.1 eV too high for each Sn atom, as our fit to measured intermetallics also finds, with a wide scatter. That changes its energy above the hull only where elemental Sn is a competing phase."], "values": {"formation_energy_eV_per_atom": -0.369, "energy_above_hull_meV_per_atom": 10, "cohesive_energy_eV_per_atom": 5.19, "band_gap_eV": 0.0, "states_at_fermi_level_per_eV_per_atom": 0.15, "unenhanced_sommerfeld_coefficient_mJ_per_K2_per_mol_of_atoms": 0.35, "density_g_per_cm3": 11.06, "volume_Å3_per_atom": 12.57, "magnetic_order": "none", "formation_energy_with_spin_orbit_eV_per_atom": -0.372, "band_gap_with_spin_orbit_eV": 0.0, "states_at_fermi_level_with_spin_orbit_per_eV_per_atom": 0.15, "dimensions_of_bonding": 3, "is_polar": false, "nearest_neighbours_Å": {"Hf–Ni": 2.6, "Ni–Ni": 2.6, "Ni–Sn": 2.61}, "neighbours": {"Hf": "12 Ni (4 at 2.60 and 8 at 2.61 Å) [cuboctahedron]", "Ni1": "8 Ni at 2.61 Å and 4 Sn at 2.61 Å [cuboctahedron]", "Ni2": "4 Hf at 2.61 Å and 8 Ni (4 at 2.61 and 4 at 2.62 Å) [cuboctahedron]", "Ni3": "8 Ni (4 at 2.60 and 4 at 2.62 Å) and 4 Hf at 2.61 Å [cuboctahedron]", "Ni4": "8 Ni (2 at 2.60 and 6 at 2.61 Å), 2 Hf at 2.60 Å and 2 Sn at 2.61 Å [cuboctahedron]", "Sn": "12 Ni at 2.61 Å [cuboctahedron]"}, "shortest_distances_of_other_pairs_Å": {"Hf–Sn": 3.68, "Hf–Hf": 3.69, "Sn–Sn": 3.69}, "lowest_mixture_of_other_formulas": [{"formula": "HfNi3", "space_group": "P6_3/mmc", "share_of_atoms": 0.667, "formation_energy_eV_per_atom": -0.501}, {"formula": "Ni3Sn2", "space_group": "Pnma", "share_of_atoms": 0.208, "formation_energy_eV_per_atom": -0.215, "structure_is_from": "the Materials Project"}, {"formula": "Ni", "share_of_atoms": 0.125}], "energy_above_that_mixture_meV_per_atom": 10}, "structure": {"cell": {"a": 3.695, "c": 11.048}, "sites": [["Hf", "2g", 0, 0, 0.3331], ["Ni", "1c", 0.5, 0.5, 0], ["Ni", "2e", 0, 0.5, 0.5], ["Ni", "2h", 0.5, 0.5, 0.3322], ["Ni", "4i", 0, 0.5, 0.167], ["Sn", "1a", 0, 0, 0]], "relaxed_in": "r²SCAN", "before_relaxation": {"source": "a calculated one from the Alexandria database", "space_group": "P4/mmm", "cell": {"a": 3.731, "c": 11.17}, "sites": [["Hf", "2g", 0, 0, 0.3331], ["Ni", "1c", 0.5, 0.5, 0], ["Ni", "2e", 0, 0.5, 0.5], ["Ni", "2h", 0.5, 0.5, 0.3326], ["Ni", "4i", 0, 0.5, 0.1679], ["Sn", "1a", 0, 0, 0]]}}, "notes_on_the_results": {"notes": ["The relaxed crystal is itself among the listed phases, one from Alexandria.", "No lower state came from starting with parallel or opposed spins."]}, "run_times": {"relaxation_and_ground_state": ["The learned potential PET-OMat, first guess at the structure, which DFT may not use (12 atoms): 9 s on 4 vCPUs (AMD EPYC).", "r²SCAN single point, 8 runs (12 atoms): from 10 s (196 k-points, light settings) to 54 s (196 k-points, spin-polarised, light settings) on 4 vCPUs, summing to 3.9 min.", "r²SCAN single point, 4 runs (24 atoms, spin-polarised, light settings): from 11 s (100 k-points) to 25 s (128 k-points) on 16 vCPUs (AMD EPYC), summing to 65 s.", "r²SCAN relaxation (12 atoms, 256 k-points, 5 steps): 18 s on 16 vCPUs (Intel Xeon).", "r²SCAN single point with band energies (12 atoms, 288 k-points, bands at 149 k-points): 13 s on 16 vCPUs (AMD EPYC).", "r²SCAN single point with density of states (12 atoms, 128 k-points, 1,024-point k-mesh for the density of states): 48 s on 4 vCPUs (Intel Xeon).", "r²SCAN+SOC single point with density of states (12 atoms, 128 k-points, 1,024-point k-mesh for the density of states): 39 s on 16 vCPUs (AMD EPYC).", "Together these used 55 vCPU-minutes."]}}